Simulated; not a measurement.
{"formula": "Sc3PdAl2", "space_group": "P4/mmm", "property": "orbital make-up of the electronic states", "method": {"name": "r²SCAN, with Löwdin's projections of the states", "program": "our DFT code", "known_error": "In our tests on 61 crystals, our DFT code and VASP agreed within 0.05 eV on a centre and 1 point on a share nine times in ten, but another choice of orbitals often changes a share by 10 to 60% of itself, and typically moves a centre by 0.1 eV, or by 0.3 for an early metal's d and 0.7 for a metal's p."}, "notes": ["Our DFT code projects the states on free atoms' orbitals, made orthogonal by Löwdin's method, and our own script averages over energy, so counts and shares are approximate.", "A shell's centre is the mean energy of the middle 80% of its filled states, over all its element's atoms, and its marks are the means around their 10% and 90% points. Its count includes its share of the bonds, so a formally empty shell has one too.", "Energies are from the Fermi level, and states are counted down to −12 eV, or −17 for Sc 3d and Al 3p. A shell may have gaps between its marks, so its centre is a mean and needn't be a level. Weight in a distant band can pull a mark far out, and the centre too.", "Densities of states are of both spins, and are converged to about 5%, except beside narrow peaks and in dips. Those at the Fermi level are averaged over about 0.1 eV, so beside a steep edge they take in its tail.", "The rest of the states lies in shells that aren't named, such as most elements' outer s, or in no orbital, as between the atoms. Most metals' empty p shells aren't projected on, so their neighbours' counts and shares take in part of that weight.", "The d shell of Sc is wide enough to take in part of the neighbours' states, so its weight in the filled states and at the Fermi level can be too high."], "values": {"filled_shells": {"Sc 3d": {"electrons_per_atom": 1.9, "centre_eV": -2.06, "lower_mark_eV": -4.7, "upper_mark_eV": -0.4}, "Pd 4d": {"electrons_per_atom": 9.3, "centre_eV": -3.74, "lower_mark_eV": -4.5, "upper_mark_eV": -2.7}, "Al 3p": {"electrons_per_atom": 2.4, "centre_eV": -2.66, "lower_mark_eV": -5.7, "upper_mark_eV": -0.9}}, "states_at_the_fermi_level_per_eV_per_atom": 0.41, "mean_states_per_eV_per_atom_in_ranges_from_the_fermi_level": {"−1.5 to 0 eV": 0.48, "−0.3 to 0 eV": 0.39, "0 to 0.3 eV": 0.44, "0 to 1.5 eV": 1.09}, "shares_at_the_fermi_level_percent": {"Sc 3d": 63, "Al 3p": 14, "Pd 4d": 7, "the rest": 16}, "states_at_the_fermi_level_per_eV_per_atom_of_its_element": {"Sc 3d": 0.51, "Pd 4d": 0.18, "Al 3p": 0.17}}, "structure": {"cell": {"a": 3.372, "c": 9.922}, "sites": [["Sc", "1a", 0, 0, 0], ["Sc", "2g", 0, 0, 0.3418], ["Pd", "1d", 0.5, 0.5, 0.5], ["Al", "2h", 0.5, 0.5, 0.1702]], "relaxed_in": "r²SCAN", "starting_structure": "a calculated one from the Alexandria database"}, "ground_state": {"method": "r²SCAN", "program": "our DFT code", "energy_above_hull_meV_per_atom": 22, "magnetic_order": "none"}, "notes_on_the_results": {"notes": ["Within 1.5 eV of the Fermi level the density of states, per eV and atom and averaged over about 0.1 eV, is highest (1.64) at +1.15 eV. Within 1.5 eV of the Fermi level it is lowest (0.39) at −0.15 eV."]}, "run_times": {"this_property": ["Our DFT code, r²SCAN single point with density of states (6 atoms, 484 k-points, 2,527-point k-mesh for the density of states): 25 s on 4 vCPUs (AMD EPYC)."]}}